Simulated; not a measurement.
{"formula": "Ni2In3", "space_group": "P-3m1", "property": "electric field gradients and quadrupole couplings", "method": {"name": "r²SCAN", "program": "dft", "known_error": "In our tests on 74 crystals, 83 quadrupole couplings of various elements lay typically 10% from the measured ones, and within 25% four times in five, though small ones can be far off."}, "notes": ["The gradients are for atoms at rest. Vzz is the tensor's principal value of largest size. A coupling is the size of eQVzz/h, for the isotope's tabulated quadrupole moment Q (Stone, IAEA, INDC(NDS)-0833, 2021). A site's number counts its element's sites in the structure's order.", "Spin–orbit coupling is left out, which can move the gradients at and beside In. In our tests it moved some heavy elements' by next to nothing, and Bi's in Bi₂Se₃ by over half."], "caution": "Some of these results are doubtful; see the notes after them.", "structure": {"cell": {"a": 4.384, "c": 5.286}, "sites": [["Ni", "2d", "1/3", "2/3", 0.1413], ["In", "1a", 0, 0, 0], ["In", "2d", "1/3", "2/3", 0.6466]], "relaxed_in": "r²SCAN", "starting_structure": "a measured one from the Crystallography Open Database"}, "values": {"sites": {"Ni": {"Vzz_1e21_V_per_m2": null}, "In1": {"Vzz_1e21_V_per_m2": 21.9, "asymmetry": 0.0, "Vzz_axis": "along c", "isotope": "115In", "quadrupole_coupling_size_MHz": 409, "highest_NQR_line_MHz": 68.1}, "In2": {"Vzz_1e21_V_per_m2": -12.3, "asymmetry": 0.0, "Vzz_axis": "along c (towards a neighbouring Ni)", "isotope": "115In", "quadrupole_coupling_size_MHz": 229, "highest_NQR_line_MHz": 38.2}}}, "ground_state": {"method": "r²SCAN", "program": "dft", "energy_above_hull_meV_per_atom": 0, "magnetic_order": "none"}, "notes_on_the_results": {"notes": ["In 10²¹ V/m², Vzz comes out as +0.02 (asymmetry 0.00) at Ni. That isn't given as a value, since it changes much with the k-points.", "By Löwdin's projections, In1's p orbital along the axis of Vzz holds 0.55 electrons, and the two across it 0.84 each on average; In2's p orbital along the axis of Vzz holds 0.85 electrons, and the two across it 0.69 each on average. These counts move charge from anions to cations, so they compare only between sites with like neighbours, and to about 0.03 electron. They can explain a change of tens of percent in a gradient, but no smaller one."]}, "run_times": {"this_property": ["r²SCAN single point with electric field gradients (5 atoms, 5,808 k-points): 12 s on 16 vCPUs (AMD EPYC).", "r²SCAN single point with electric field gradients (5 atoms, 2,304 k-points): 35 s on 4 vCPUs (Intel Xeon).", "r²SCAN single point (5 atoms, 1,152 k-points): 12 s on 4 vCPUs (AMD EPYC).", "Together these used 6.3 vCPU-minutes."]}}